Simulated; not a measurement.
{"formula": "Ta2IrSe6", "space_group": "C2/m", "property": "plasma frequency and Fermi velocity", "method": {"name": "r²SCAN+rVV10", "program": "The DFT code and BoltzTraP2 26.3.1", "known_error": "In our tests on 28 metals, its plasma frequencies missed the measured ones by 13% in the median and were mostly too high, most of all in the magnets Fe and FeSn, at 1.7 and 2.6 times the measured."}, "notes": ["BoltzTraP2 interpolated the bands from 770 irreducible k-points. The sums over the Fermi surface are at 300 K, without spin–orbit coupling. The plasma frequency is Drude's, unscreened. All electrons are taken to have one mean free path λ, which isn't calculated. Correlations that make electrons heavier are left out."], "caution": "Some of these results are doubtful; see the notes after them.", "values": {"plasma_frequency_eV": 2.12, "rms_fermi_velocity_1e5_m_per_s": 4.72, "resistivity_times_mean_free_path_1e-16_ohm_m2": 53.4, "lowest_plasma_frequency_eV": 0.47, "highest_plasma_frequency_eV": 3.58, "resistivity_times_mean_free_path_along_best_axis_1e-16_ohm_m2": 18.9, "resistivity_times_mean_free_path_along_worst_axis_1e-16_ohm_m2": 960}, "structure": {"cell": {"a": 15.902, "b": 3.538, "c": 7.618, "beta": 110.3}, "sites": [["Ir", "2a", 0, 0, 0], ["Ta", "4i", 0.3501, 0, 0.6974], ["Se", "4i", 0.1674, 0, 0.5639], ["Se", "4i", 0.1697, 0, 0.0761], ["Se", "4i", 0.4858, 0, 0.2267]], "relaxed_in": "r²SCAN+rVV10", "starting_structure": "a calculated one from the Alexandria database"}, "ground_state": {"method": "r²SCAN+rVV10", "program": "dft", "energy_above_hull_meV_per_atom": 76, "magnetic_order": "none"}, "notes_on_the_results": {"notes": ["The plasma frequency is 3.58 eV along b, 0.69 at 9° from the normal to the ab plane and 0.47 at 9° from a, with a root mean square of 2.12. On their own k-mesh, these sums have 0.17 states per eV and atom at the Fermi level.", "The resistivity times λ is 18.9 × 10⁻¹⁶ Ω m² along b, 454 at 19° from the normal to the ab plane and 960 at 19° from a, with a harmonic mean of 53.4.", "Its free electrons move almost only along one direction. Such a metal often opens a gap by a Peierls distortion, which needs a larger cell or less symmetry than the relaxation allows."]}, "run_times": {"this_property": ["r²SCAN+rVV10 single point with band energies, 5 runs (9 atoms, 225 k-points): from 9 s (bands at 112 k-points) to 22 s (bands at 320 k-points) on 16 vCPUs (AMD EPYC), summing to 72 s.", "BoltzTraP2, band interpolation and Boltzmann transport, 3 runs (9 atoms, 3 bands): from 3 s (112 irreducible k-points) to 5 s (770 irreducible k-points) on 4 vCPUs (AMD EPYC), summing to 11 s.", "Together these used 20 vCPU-minutes."]}}